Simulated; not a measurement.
{"formula": "Ti2Zn3Ga", "space_group": "Pmm2", "property": "Bader charges", "method": {"name": "r²SCAN, with Bader's analysis of the density", "program": "our DFT code", "known_error": "In our tests on over 100 crystals, our DFT code's and VASP's mean charges of an element differed by 0.01 e in the median, and by about 0.3 e at most, in perchlorates, where our DFT code's match a calculation with all the electrons."}, "notes": ["A Bader charge is not an oxidation state: in a salt it's usually smaller, and in an alloy it also counts how the atoms share the space.", "Our own script averages the atoms' charges, and gives any maximum of the density on a bond between two like atoms of a non-metal or metalloid to those atoms.", "Electrons between the atoms, as in an electride, count as an atom's unless the density has a maximum there."], "structure": {"cell": {"a": 2.927, "b": 4.214, "c": 7.283}, "sites": [["Ti", "1a", 0, 0, 0], ["Ti", "1b", 0, 0.5, 0.4946], ["Zn", "1c", 0.5, 0, 0.3348], ["Zn", "1c", 0.5, 0, 0.666], ["Zn", "1d", 0.5, 0.5, 0.8263], ["Ga", "1d", 0.5, 0.5, 0.1623]], "relaxed_in": "r²SCAN", "starting_structure": "a calculated one from the Alexandria database"}, "values": {"mean_charges_e": {"Ti": 1.17, "Zn": -0.54, "Ga": -0.72}, "mean_basin_volumes_Å3": {"Ti": 11.8, "Zn": 16.2, "Ga": 17.8}}, "ground_state": {"method": "r²SCAN", "program": "our DFT code", "energy_above_hull_meV_per_atom": 43, "magnetic_order": "none"}, "run_times": {"this_property": ["Our DFT code, r²SCAN single point with Bader charges (6 atoms, 960 k-points): 40 s on 4 vCPUs (AMD EPYC)."]}}